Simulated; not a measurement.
{"property": "XPS core-level shifts at a defect", "host": "monoclinic HfO₂", "formula": "HfO2", "space_group": "P2_1/c", "defect": "Sn on a site of Hf next to an interstitial O", "symbol": "Sn_Hf–O_i(0)", "charge": 0, "series": ["Core-level shifts of Sn in monoclinic HfO₂", "Core-level shifts of the host's atoms around a guest on a site of Hf next to an interstitial O in monoclinic HfO₂"], "method": "Every value is calculated by DFT, and not measured, in the plane-wave PAW program VASP 6.6.1. The cell has 144 sites, on a lattice from r²SCAN in our DFT code, with one mean-value k-point, a cutoff of 410 eV and the PAW files Hf_sv_GW, O and Sn_d. The start is the lowest state of this charge in an earlier search of many sites, shapes and spins, in r²SCAN and HSE06. Its relaxation is in the meta-GGA r²SCAN, as a closed shell. That state's bonds, charges and core levels are used to choose at most three atoms, within 5.5 Å of the defect. On that structure, r²SCAN, the screened hybrid HSE06 and the GGA PBEsol give each one's binding energy as the difference of two total energies (ΔSCF), without and with a whole core hole. Its electron leaves the cell, the valence electrons relax, and the atoms and the other core electrons are held. The hole has no spin, and there is no spin–orbit coupling. Such an energy holds a constant of the PAW file, so only its shift is given, from a reference in the same supercell. Our own code aligns each cell with the perfect one by its far atoms' core levels, and takes out the potential of a charged defect's images, as Kumagai and Oba's point charges (Phys. Rev. B 89, 195205) in the crystal's calculated static permittivity. Bader charges are from critic2, with the smooth valence density summed in the whole density's basins, so they can differ from all-electron ones. The warm-ups start from neutral atoms' density, which in a charged cell draws a harmless warning from VASP's mixer (BRMIX).", "definitions": "A positive shift is to a higher binding energy. It's that between two peaks of one sample, with one Fermi level, in the limit of few defects. A defect that moves the Fermi level also moves all the peaks together, which isn't counted. A charged defect's own potential is counted, with no screening by free carriers or by a nearby defect of the other sign. The initial-state part is from the Kohn–Sham core level in the ground state, and the screening part is the rest, which is negative where the electrons screen the hole better than at the reference. The final state is the one that an SCF with a closed shell reached, and there are no satellites, widths or intensities. Few atoms lie beside a dilute defect, so a shift doesn't show that its peak could be seen. A small v is a vacancy.", "lab_check": "This method missed its lab check, whose mark was a mean miss of 25%. On 36 shifts of a host's atom with one or two known bonds changed, r²SCAN's mean miss was 0.63 eV, or 56% of the measured shifts' mean size (59% in HSE06 and 52% in PBEsol). Of the 34 that were measured at 0.3 eV or more, it gave 33 the right sign and 1 almost no shift, but it gave the smaller shift of Si–H in silicon the wrong sign. All are lines of O, C, Si, Ge or As, so no metal's line was checked, and none was measured at a lone defect in a bulk crystal. They are of the same bond at a surface, at an interface or in a film, where its strain, screening and charge differ. Our shift was too large in 13 of the 14 where our defect was charged (mostly O–H), and too small in 15 of the 22 where it was neutral. On 6 shifts between two forms of a guest, mostly in heavily doped or implanted samples, r²SCAN's mean miss was 2.55 eV (89%), with every sign right. Most of that miss is from two shifts in SiO₂ between forms of opposite charge, which it made about 2.5 times too large.", "known_error": "In our tests in r²SCAN, a cell about twice as large moved 35 shifts at 16 charged defects by a mean 0.02 eV (1.5% of their mean size) and at most 0.08, and 12 shifts at 6 neutral ones by a mean 0.04 eV (6%) and at most 0.15, at a deep defect in silicon. A cutoff of 600 eV with harder PAW files for the light elements moved 20 shifts by a mean 0.01 eV (0.7%). Like atoms' core levels in the perfect cells differ by up to 0.04 eV, and mostly by under 0.01, so a shift of under 0.1 eV means little. Searching 61 defects again, with three times the random moves, found a lower state at 7 of their 183 stable charges (4%).", "notes": ["In our tests on a few gas molecules, this PAW file for Hf, with its frozen core, made Hf 4f shifts from the HfO₂ molecule's line about 0.3 eV (19%) larger than all-electron ΔSCF's in PySCF."], "lines": [{"line": "Sn 3d", "atom": "Sn1", "which": "the defect's own Sn", "neighbours_in_r²SCAN": "7 O at 2.04 to 2.23 Å", "Bader_charge_in_r²SCAN_e": 2.56, "against": "the line of Sn_Hf(0) in the same crystal", "shift_eV": {"r²SCAN": 0.17, "HSE06": 0.19, "PBEsol": 0.14}, "agreement_between_methods": "The three methods agree on the sign. They span 0.05 eV, or 30% of their mean size.", "parts_in_r²SCAN_eV": {"initial_state": 0.19, "screening": -0.02}, "alignment_and_images_included_in_r²SCAN_eV": 0.05, "reference_sites_in_r²SCAN": [{"neighbours": "7 O at 2.04 to 2.39 Å", "Bader_charge_e": 2.56}]}, {"line": "O 1s", "atom": "O2", "which": "part of the defect itself, on no site of O's own or sharing one", "neighbours_in_r²SCAN": "1 O at 1.49 Å and 3 Hf at 2.17 to 2.88 Å", "Bader_charge_in_r²SCAN_e": -0.71, "against": "the mean line of O's sites in the perfect crystal", "shift_eV": {"r²SCAN": 1.89, "HSE06": 2.01, "PBEsol": 1.78}, "agreement_between_methods": "The three methods agree on the sign. They span 0.23 eV, or 12% of their mean size.", "parts_in_r²SCAN_eV": {"initial_state": 1.88, "screening": 0.01}, "alignment_and_images_included_in_r²SCAN_eV": 0.07, "reference_sites_in_r²SCAN": [{"share": 0.5, "neighbours": "4 Hf at 2.14 to 2.25 Å", "Bader_charge_e": -1.35, "shift_from_the_mean_eV": 0.24}, {"share": 0.5, "neighbours": "3 Hf at 2.04 to 2.14 Å", "Bader_charge_e": -1.29, "shift_from_the_mean_eV": -0.24}]}, {"line": "Hf 4f", "atom": "Hf9", "which": "the Hf whose bonds the defect changes most, or one of several such, which is on or near a site of its own, 2.2 Å from the nearest part of the defect", "neighbours_in_r²SCAN": "8 O at 2.07 to 2.28 Å", "Bader_charge_in_r²SCAN_e": 2.66, "against": "the line of Hf in the perfect crystal", "shift_eV": {"r²SCAN": 0.21, "HSE06": 0.23, "PBEsol": 0.18}, "agreement_between_methods": "The three methods agree on the sign. They span 0.05 eV, or 24% of their mean size.", "parts_in_r²SCAN_eV": {"initial_state": 0.25, "screening": -0.04}, "alignment_and_images_included_in_r²SCAN_eV": 0.07, "reference_sites_in_r²SCAN": [{"neighbours": "7 O at 2.04 to 2.25 Å", "Bader_charge_e": 2.65}]}], "structure_in_r²SCAN": {"shape": "One Sn lies on a 7-fold site of Hf, with 7 O at 2.04 to 2.23 Å. One O lies 0.92 Å from a 3-fold site of O, with 1 O at 1.49 Å and 3 Hf at 2.17 to 2.88 Å. Those two atoms are 2.82 Å apart. The site of O that holds O and O is of kind 2 of 2, which has 3 Hf at 2.04 to 2.14 Å in the perfect crystal.", "largest_force_eV_per_Å": 0.03, "nearest_and_most_shifted_atoms": {"columns": "atom, x, y and z (Å from the defect's middle), Bader charge (e), and initial-state shift (eV; Hf 4f, O 1s and Sn 3d) from its own site in the perfect crystal, or for one of the defect's own atoms from its reference", "rows": ["Sn1 -0.235 -0.142 -1.384 +2.56 +0.19", "O2 0.235 0.142 1.385 -0.71 +1.88", "O3 0.748 0.940 0.237 -0.71 +2.67", "O4 1.467 -1.196 -0.968 -1.29 +0.24", "O5 0.981 1.347 -2.120 -1.27 +0.04", "O6 -0.881 -1.564 -2.740 -1.33 +0.30", "O7 -1.735 0.976 -0.322 -1.34 +0.13", "Hf8 -0.688 2.109 1.408 +2.65 +0.15", "Hf9 2.250 -0.557 0.904 +2.66 +0.25", "O10 -1.270 -1.659 -0.135 -1.33 +0.09", "O11 -1.381 0.942 -2.966 -1.34 +0.02", "O12 -0.033 1.598 3.423 -1.28 -0.15", "O13 1.178 -2.202 1.548 -1.28 -0.13", "O14 -2.269 0.958 2.315 -1.35 -0.02", "O15 -1.721 -1.567 2.504 -1.35 +0.00", "Hf16 -1.083 -0.082 3.934 +2.65 +0.06"]}, "references": {"Sn_Hf(0)": "One Sn lies on a 7-fold site of Hf, with 7 O at 2.04 to 2.39 Å."}, "primitive_cell_Å": ["5.1136 0.0000 -0.0068", "0.0000 5.1816 0.0000", "-0.8647 0.0000 5.2237"], "supercell_matrix": [[-1, 2, -1], [1, 2, 1], [2, -1, -1]], "nearest_image_Å": 12.4}, "run_times": ["r²SCAN relaxation in VASP, with core levels and a triplet's single point, 2 runs (144 to 145 atoms): 1,025 to 1,258 s each on 16 vCPUs (AMD EPYC, Intel Xeon).", "r²SCAN relaxation of the perfect cell in VASP, with core levels and Bader charges (144 atoms): 341 s on 16 vCPUs (AMD EPYC).", "r²SCAN single point in VASP, and its Bader charges in critic2, 3 runs (144 to 145 atoms): 270 to 276 s each on 16 vCPUs (AMD EPYC).", "r²SCAN single points without a core hole and with each, in VASP, from a semilocal warm-up, 4 runs (144 to 145 atoms): 508 to 891 s each on 16 vCPUs (AMD EPYC, Intel Xeon).", "HSE06 single point without a core hole, in VASP, from a semilocal warm-up, 3 runs (144 to 145 atoms): 1,096 to 1,965 s each on 16 vCPUs (AMD EPYC, Intel Xeon).", "HSE06 single point with a core hole, in VASP, from a semilocal warm-up, 7 runs (144 to 145 atoms): 1,254 to 2,282 s each on 16 vCPUs (AMD EPYC, Intel Xeon).", "PBEsol single points without a core hole and with each, in VASP, from a semilocal warm-up, 4 runs (144 to 145 atoms): 199 to 553 s each on 16 vCPUs (AMD EPYC).", "PBEsol single point without a core hole, in VASP, from a semilocal warm-up (144 atoms): 222 s on 16 vCPUs (AMD EPYC)."]}